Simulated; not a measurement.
{"formula": "Sr6Sn2O", "space_group": "P2_1/c", "property": "effective masses", "method": {"name": "r²SCAN without spin–orbit coupling or phonons, as the bare bands' conductivity masses, averaged over each edge's carriers at 300 K", "program": "The DFT code and BoltzTraP2 26.3.1"}, "notes": ["A carrier's mass is the harmonic mean over directions.", "The distance to the next band is the least at one k-point, among the states within 0.1 eV of the edge.", "Coordinates of k are in the reciprocal axes of the conventional cell."], "caution": "Some of these results are doubtful; see the notes after them.", "values": {"electron_mass_mₑ": 0.25, "electron_masses_by_direction_mₑ": {"at 2° from the normal to the ab plane": 0.21, "at 2° from a": 0.25, "along b": 0.29}, "electron_density_of_states_mass_mₑ": 0.37, "effective_density_of_conduction_states_at_300_K_per_cm3": 5.7e+18, "conduction_bottom_at": "Γ", "distance_to_the_next_conduction_band_eV": 0.0, "hole_mass_mₑ": 2.8, "hole_masses_by_direction_mₑ": {"at 3° from the normal to the bc plane": 2.7, "at 3° from c": 2.8, "along b": 2.9}, "hole_density_of_states_mass_mₑ": 5.3, "effective_density_of_valence_states_at_300_K_per_cm3": 3e+20, "valence_top_at": "zone-boundary point k = (0.5, 0, 0)", "distance_to_the_next_valence_band_eV": 0.0}, "structure": {"cell": {"a": 7.499, "b": 7.459, "c": 12.954, "beta": 125.36}, "sites": [["Sr", "4e", 0.1986, 0.2381, 0.4749], ["Sr", "4e", 0.2357, 0.7244, 0.4743], ["Sr", "4e", 0.2921, 0.0028, 0.2428], ["Sn", "4e", 0.2473, 0.0127, 0.7498], ["O", "2a", 0, 0, 0]], "relaxed_in": "r²SCAN", "starting_structure": "a calculated one from the Alexandria database"}, "ground_state": {"method": "r²SCAN", "program": "dft", "energy_above_hull_meV_per_atom": 69, "magnetic_order": "none"}, "notes_on_the_results": {"notes": ["The gap of these bands, 0.28 eV, is well under HSE06's with spin–orbit coupling, 0.47, so a light band's mass is probably too light.", "The remaining notes are on the crystal's structure and ground state.", "In r²SCAN, a gap as narrow as this crystal's is often half the real one, or less."], "on_the_method": {"known_error": "These bands' gap is far from HSE06's, which our tests don't cover, and a light band's mass can then be off by a factor of two or more."}}, "run_times": {"this_property": ["r²SCAN single point with band energies, 6 runs (18 atoms, 36 k-points): from 13 s (bands at 33 k-points) to 46 s (bands at 320 k-points) on 16 vCPUs (AMD EPYC), summing to 3.1 min.", "BoltzTraP2, band interpolation and Boltzmann transport (18 atoms, 9 bands, 753 irreducible k-points): 15 s on 4 vCPUs (Intel Xeon).", "Together these used 50 vCPU-minutes."]}}